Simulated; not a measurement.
{"formula": "K2HgO2", "space_group": "I4/mmm", "property": "surface energy and band edges", "of": {"face": "(1 0 1)", "termination": "K, with O at 0.71 Å beneath it as cut"}, "method": {"name": "r²SCAN on a slab, with HSE06 for the band edges that are marked so", "program": "dft", "known_error": "In our tests on ten faces, ionisation energies were on average 0.4 eV off in HSE06 and 0.8 in r²SCAN, and up to 1.1 and 1.7 too low (MgO), and seven faces' affinities 0.3 and 0.4 eV off on average, and up to 0.9 and 1.2; the surface energy is untested."}, "notes": ["The band edges are the crystal's own, and leave out the face's states in the gap.", "The cut breaks 14.2 K–O (2.79 Å) bonds per nm², for the two new faces together.", "The slab is bare and stoichiometric. A learned potential (PET-OMat) chose its cut and starting positions, from which r²SCAN relaxed it, with its middle held. A reconstruction may have been missed.", "The values leave out spin–orbit coupling.", "The remaining notes are on the crystal's structure and ground state.", "The gap in r²SCAN is typically 20 to 30% too narrow, by our tests."], "structure": {"cell": {"a": 3.899, "c": 13.957}, "sites": [["K", "4e", 0, 0, 0.3301], ["Hg", "2a", 0, 0, 0], ["O", "4e", 0, 0, 0.141]], "relaxed_in": "r²SCAN", "starting_structure": "a measured one from the Crystallography Open Database", "slab": {"atoms": 30, "thickness_A": 22.5, "surface_cell": {"a": 3.9, "b": 7.5, "gamma": 105.1}}}, "values": {"surface_energy_J_per_m2": 0.4, "ionisation_energy_eV": 3.43, "electron_affinity_eV": 0.94, "ionisation_energy_hse06_eV": 4.13, "electron_affinity_hse06_eV": 0.71, "gap_at_face_eV": 2.3, "filled_surface_states_above_valence_top_eV": 0.19, "tensile_surface_stress_averaged_over_directions_N_per_m": -0.1, "outer_atoms_move_out_from_slab_middle_A": {"K": -0.13}}, "ground_state": {"method": "r²SCAN", "program": "dft", "energy_above_hull_meV_per_atom": 0, "magnetic_order": "none"}, "run_times": {"this_property": ["The learned potential PET-OMat, first guess at the structure, which DFT may not use (5 atoms): 10 s on 4 vCPUs (AMD EPYC).", "The learned potential PET-OMat, screening and relaxations of candidate slabs, 3 runs (at most 128 atoms): from 27 s (1 face) to 4.0 min (13 faces) on 16 vCPUs (AMD EPYC), summing to 5.1 min.", "r²SCAN relaxation in a fixed cell, 4 runs (cell with vacuum): from 12 s (40 atoms, 9 k-points, 2 steps) to 20 s (30 atoms, 9 k-points, 5 steps) on 16 vCPUs, summing to 57 s.", "r²SCAN relaxation in a fixed cell, 2 runs (25 k-points, cell with vacuum): 17 s (10 atoms, 4 steps) and 18 s (15 atoms, 2 steps) on 4 vCPUs (Intel Xeon).", "r²SCAN single point, 10 runs: from 9 s (5 atoms, 144 k-points) to 66 s (30 atoms, 16 k-points, cell with vacuum) on 4 vCPUs (Intel Xeon), summing to 4.2 min.", "r²SCAN single point, 2 runs (cell with vacuum): 11 s (30 atoms, 18 k-points) and 17 s (40 atoms, 16 k-points) on 16 vCPUs (AMD EPYC).", "r²SCAN single point with band energies, 2 runs (cell with vacuum): 29 s (30 atoms, 18 k-points, bands at 32 k-points) and 40 s (40 atoms, 16 k-points, bands at 26 k-points) on 16 vCPUs (AMD EPYC).", "r²SCAN single point with band energies, 3 runs: from 5 s (5 atoms, 64 k-points, bands at 1 k-point) to 24 s (15 atoms, 36 k-points, bands at 23 k-points, cell with vacuum) on 4 vCPUs (Intel Xeon), summing to 35 s.", "HSE06 single point with band energies (5 atoms, 147 k-points, bands at 1 k-point): 14 s on 16 vCPUs (Intel Xeon).", "HSE06 single point, 3 runs (cell with vacuum): from 13 s (10 atoms, 16 k-points) to 36 s (30 atoms, 9 k-points) on 16 vCPUs (AMD EPYC), summing to 80 s.", "Together these used 2.8 vCPU-hours.", "These runs were for 3 cuts of its faces together."]}}